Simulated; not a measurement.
{"formula": "La5ScAg6", "space_group": "Immm", "property": "electric field gradients and quadrupole couplings", "method": {"name": "r²SCAN", "program": "dft", "known_error": "In our tests on 74 crystals, 83 quadrupole couplings of various elements lay typically 10% from the measured ones, and within 25% four times in five, though small ones can be far off."}, "notes": ["The gradients are for atoms at rest. Vzz is the tensor's principal value of largest size. A coupling is the size of eQVzz/h, for the isotope's tabulated quadrupole moment Q (Stone, IAEA, INDC(NDS)-0833, 2021). A site's number counts its element's sites in the structure's order."], "values": {"sites": {"La1": {"Vzz_1e21_V_per_m2": -10.6, "asymmetry": 0.02, "isotope": "139La", "quadrupole_coupling_size_MHz": 52.8, "highest_NQR_line_MHz": 11.3}, "La2": {"Vzz_1e21_V_per_m2": 2.02, "asymmetry": 0.3, "isotope": "139La", "quadrupole_coupling_size_MHz": 10.1, "highest_NQR_line_MHz": 2.14}, "La3": {"Vzz_1e21_V_per_m2": -3.4, "asymmetry": 0.07, "isotope": "139La", "quadrupole_coupling_size_MHz": 16.9, "highest_NQR_line_MHz": 3.62}, "Sc": {"Vzz_1e21_V_per_m2": 0.76, "asymmetry": 0.56, "Vzz_axis": "along b", "isotope": "45Sc", "quadrupole_coupling_size_MHz": 4.06, "highest_NQR_line_MHz": 0.841}, "Ag1": {"Vzz_1e21_V_per_m2": 3.37, "asymmetry": 0.3}, "Ag2": {"Vzz_1e21_V_per_m2": -2.73, "asymmetry": 0.45}}}, "structure": {"cell": {"a": 5.229, "b": 7.599, "c": 15.857}, "sites": [["La", "2a", 0, 0, 0], ["La", "4i", 0, 0, 0.3256], ["La", "4j", 0.5, 0, 0.1639], ["Sc", "2d", 0.5, 0, 0.5], ["Ag", "4h", 0, 0.2106, 0.5], ["Ag", "8l", 0, 0.2739, 0.1517]], "relaxed_in": "r²SCAN", "starting_structure": "a calculated one from the Alexandria database"}, "ground_state": {"method": "r²SCAN", "program": "dft", "energy_above_hull_meV_per_atom": 28, "magnetic_order": "none"}, "notes_on_the_results": {"notes": ["At La1, La2, La3, Ag1 and Ag2, a coarser mesh of k-points may change the gradient by up to a quarter, or by 0.04 × 10²¹ V/m² where it is small."]}, "run_times": {"this_property": ["r²SCAN single point with electric field gradients, 2 runs (12 atoms): 13 s (576 k-points) and 15 s (320 k-points) on 16 vCPUs (AMD EPYC)."]}}